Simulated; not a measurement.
{"formula": "La2GeN", "space_group": "Cmcm", "property": "optical response and colour of a metal", "method": {"name": "r²SCAN", "program": "dft", "known_error": "In our tests on 21 metals, its reflectance near 633 nm missed the measured one by 4 percentage points in the median, but by 19 to 28 in copper, TiN and AuAl₂, and in an earlier test by 38 in VN."}, "notes": ["The spectrum is that of independent particles, without local fields or spin–orbit coupling. The free electrons' damping isn't calculated, but taken as 0.1 eV. The transitions between bands are smeared by 0.1 eV, and their lifetimes, which would smooth peaks and dips, are left out.", "A reflectance is a flat surface's at normal incidence, and the colour is that of its mirror reflection in daylight. They and ε are means over polarisations. The film is free-standing and has that mean ε, and the sunlight is AM1.5G. The sphere is far smaller than the wavelength, and a value for a range is a mean over photon energy. The dip is the lowest clear local minimum from 390 to 750 nm, and its place is only rough.", "r²SCAN misplaces the f levels of La, so the transitions from or to them are unreliable.", "The lowest plasmon is taken as the first energy at which ε₁ rises through zero with an ε₂ under 2, or under 5 if that zero is sharp. The strongest peak of energy loss can lie far higher. Over 8 eV ε₁ often grazes zero, so the plasmon can be many eV wide, and another zero could have counted. Its energy hasn't been tested against measurement."], "values": {"unscreened_plasma_energy_of_free_electrons_eV": 2.19, "least_unscreened_plasma_energy_over_polarisations_eV": 1.4, "polarisation_of_plasmon_and_onset": "along c", "lowest_plasmon_eV": 11.53, "interband_onset_eV": null, "reflectance_percent": {"450 nm": 35, "550 nm": 35, "633 nm": 39, "650 nm": 38}, "permittivity_at_633_nm": {"ε1": 6.0, "ε2": 11}, "dip_in_reflectance": {"wavelength_nm": 440, "reflectance_percent": 35}, "interband_ε2": {"0.5 eV": 18, "0.75 eV": 18, "1 eV": 19, "1.25 eV": 20, "1.5 eV": 13, "2 eV": 11, "3 eV": 10, "5 eV": 8.6}, "colour_CIELAB": {"L*": 67, "a*": 1, "b*": 1, "C*": 1}, "sunlight_absorbed_by_an_opaque_piece_percent": 58, "daylight_through_a_10_nm_film_percent": 40, "width_of_hyperbolic_range_eV": 0.0, "absorption_of_a_small_sphere_in_water_um2_per_um3": {"400 to 700 nm": 14, "700 to 1350 nm": 7.4}, "mean_interband_ε2_from_800_to_2500_nm": 18}, "structure": {"cell": {"a": 4.206, "b": 21.875, "c": 3.976}, "sites": [["La", "4c", 0, 0.0835, 0.25], ["La", "4c", 0, 0.3029, 0.25], ["Ge", "4c", 0, 0.4631, 0.25], ["N", "4c", 0, 0.1955, 0.25]], "relaxed_in": "r²SCAN", "starting_structure": "a calculated one from the Alexandria database"}, "ground_state": {"method": "r²SCAN", "program": "dft", "energy_above_hull_meV_per_atom": 101, "magnetic_order": "none"}, "notes_on_the_results": {"notes": ["The free electrons' plasma energy is 2.19 eV (2.2 along a, 1.4 along b and 2.7 along c). The plasmon is given for light polarised along c, where the crystal conducts best. That polarisation's ε₁ first rises through zero at 0.60 eV, but with an ε₂ of 20 that is too damped to count as a plasmon. The lowest zero that is sharp, or has little loss, is the plasmon at 11.53 eV.", "Up to 8 eV, the mean ε₂ of the transitions between bands has a local peak of 20 at 1.2 eV. For light polarised along c, the ε₂ of the transitions between bands is already over 1 at 0.3 eV, the lowest energy that is looked at, so no onset is given. A clear window, in which it stays under 1 just above the plasmon, is looked for only where the plasmon lies under 5 eV.", "At 633 nm, depending on the polarisation, it reflects 40% along a, 34% along b and 43% along c, a contrast of 9 points.", "Between 0.5 and 5 eV, a small sphere of it in water absorbs with its most prominent peak at 1.58 eV, where its cross-section for each volume is 12 μm² per μm³ and ε is 0.85 + 8.5i for the polarisation that absorbs most. By 5 eV that cross-section has risen further, to 51. The sphere's plasmon needs ε₁ near −3.5 and a small ε₂.", "From 5.65 eV to 7.18 eV, ε₁ is negative for one polarisation and positive for another, and that is the widest of several such stretches. But to count as hyperbolic it has to be larger in size than ε₂ in both, and no such range is 0.05 eV wide. Within that stretch it comes nearest at 6.40 eV, where ε is 1.1 + 6.2i along a, −0.77 + 6.9i along b and −1.0 + 5.7i along c."]}, "run_times": {"this_property": ["r²SCAN single point with independent-particle optics (8 atoms, 320 k-points, 160-point k-mesh for the optics, 142 bands, k·p interpolation between the k-points): 2.7 min on 4 vCPUs (Intel Xeon)."]}}